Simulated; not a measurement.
{"formula": "LaIr2", "space_group": "Fd-3m", "property": "the formation energy and the cohesive energy", "method": {"name": "the RPA on formation and cohesion, starting from the crystal as relaxed in r²SCAN", "program": "VASP 6.6.1", "as_run": ["VASP calculated the energy by the RPA, with exact exchange, on r²SCAN's orbitals, for the structure that r²SCAN relaxed, and moved no atom."], "by_quantity": ["formation energy: RPA"], "in_general": "Exact exchange plus correlation in the random-phase approximation (RPA), on r²SCAN's orbitals, for the relaxed crystal, its elements and most free atoms, without vibrations. It takes metals and magnets. In our tests it missed 41 measured formation enthalpies by 0.05 eV per atom on average, and r²SCAN by 0.07. Twelve light insulators' cohesive energies were 0.1 to 0.4 eV per atom below the measurements in Goldzak et al. (2022). VASP gives the exchange and correlation energies. In a second check, our DFT code repeats them for the crystal and most elements, but no free atom. Our own scripts combine and extrapolate runs with several cutoffs, k-meshes, boxes and frozen cores.", "caveats": ["The error is judged from the changes with the k-mesh and from tests against a second program. It leaves out the RPA's own error.", "The RPA's orbitals, r²SCAN's and not PBEsol's, were chosen here partly because they matched measured energies and volumes slightly better, in tests that may have included this crystal."]}, "notes": ["VASP calculated the energy by the RPA, with exact exchange, on r²SCAN's orbitals, for the structure that r²SCAN relaxed, and moved no atom.", "The error is judged from the changes with the k-mesh and from tests against a second program. It leaves out the RPA's own error. Between two forms of one formula the elements cancel, which usually leaves an error of 0.01 to 0.025 eV per atom. The calculations went as far as 64 k-points for LaIr₂, with reduced cutoffs on the finest mesh."], "values": {"formation_energy_by_the_RPA_in_eV_per_atom": -0.68, "cohesive_energy_by_the_RPA_in_eV_per_atom": null}, "structure": {"origin_choice": 2, "cell": {"a": 7.702}, "sites": [["La", "8a", 0.125, 0.125, 0.125], ["Ir", "16d", 0.5, 0.5, 0.5]], "relaxed_in": "r²SCAN", "starting_structure": "a measured one from the Crystallography Open Database"}, "notes_on_the_results": {"notes": ["Formation energy by the RPA: −0.68 ± 0.04 eV per atom, from double hcp La (space group P6_3/mmc) and fcc Ir (space group Fm-3m), whose energies were found beforehand. Solid La and Ir are as r²SCAN+rVV10 relaxed them.", "r²SCAN itself gives a formation energy of −0.781 eV per atom.", "There is no cohesive energy by the RPA, since this set-up has no energy for a free atom of La. r²SCAN itself gives a cohesive energy of 6.84 eV per atom."], "on_the_method": {"uncertainty_of_the_calculation": {"formation energy": "0.04 eV per atom"}}}, "run_times": {"this_calculation": ["Choice of k-meshes: 1 s on 4 vCPUs (AMD EPYC).", "VASP, r²SCAN ground state (6 atoms, 12×12×12 k-mesh): 1.9 min on 16 vCPUs (AMD EPYC).", "VASP, RPA@r²SCAN total energy with its ground state (6 atoms, 3×3×3 k-mesh, 400 eV cutoff, all bands, 267 eV response cutoff): 20 min on 32 vCPUs (AMD EPYC).", "VASP, RPA@r²SCAN total energy at reduced cutoffs with its ground state, 2 runs (6 atoms, 320 eV cutoff, bands to 196 eV, 134 eV response cutoff): 5.2 min (3×3×3 k-mesh) and 7.2 min (32 k-points) on 16 vCPUs (AMD EPYC).", "VASP, RPA@r²SCAN total energy at reduced cutoffs with its ground state (6 atoms, 4×4×4 k-mesh, 320 eV cutoff, bands to 196 eV, 134 eV response cutoff): 8.2 min on 32 vCPUs (Intel Xeon).", "Together these used 19 vCPU-hours."]}}